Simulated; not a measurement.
{"formula": "EuBi2O4At", "space_group": "P4/mmm", "property": "magnetic ground state among collinear orders", "method": {"name": "r²SCAN", "program": "dft", "known_error": "On compounds whose moments are Eu's in our tests, it told rightly whether a magnet has a net moment or is an antiferromagnet in 40 of 65, gave a net moment to 25 of the 51 antiferromagnets, and gave moments to all 6 that have no magnetic order."}, "notes": ["The moments are spins alone, and a site's is that within a sphere whose radius is about 0.4 of its atom's shortest bond.", "The values with spin–orbit coupling rest on a further run, with no atom moved and the spins started along c. All the others leave it out.", "Nearly all the compounds of At from which the hull is built are copies of like elements' compounds, so a missing competing phase is likelier than usual.", "r²SCAN can choose the wrong magnetic order in a metal."], "caution": "Some of these results are doubtful; see the notes after them.", "structure": {"cell": {"a": 3.957, "c": 9.921}, "sites": [["Eu", "1a", 0, 0, 0], ["Bi", "2h", 0.5, 0.5, 0.2505], ["O", "4i", 0, 0.5, 0.1434], ["At", "1b", 0, 0, 0.5]], "relaxed_in": "r²SCAN", "starting_structure": "a guess, made by putting other elements into another crystal's structure, with its cell estimated from like compounds, by learned potentials and a fit to DFT's volumes"}, "values": {"magnetic_order": "antiferromagnetic", "kind_of_order_is_decided_in_this_method": false, "net_moment_μB_per_formula_unit": 0.0, "site_moments_μB": {"Eu": [6.03, -6.03]}, "with_spin_orbit": {"sizes_of_spin_moments_μB": {"Eu": 6.03}}, "without_it_on_the_same_k_points": {"sizes_of_spin_moments_μB": {"Eu": 6.04}}, "list_of_orders": [{"order": "the ground state's order (spins opposed in all of the Eu–Eu pairs at 3.96 Å and none at 9.92 Å)", "energy_meV_per_magnetic_atom": -2.4}, {"order": "spins opposed in all of the Eu–Eu pairs at 3.96 Å and all at 9.92 Å", "energy_meV_per_magnetic_atom": -2.0}, {"order": "spins opposed in half of the Eu–Eu pairs at 3.96 Å and all at 9.92 Å", "energy_meV_per_magnetic_atom": -0.8}, {"order": "spins opposed in half of the Eu–Eu pairs at 3.96 Å and none at 9.92 Å", "energy_meV_per_magnetic_atom": -0.7}, {"order": "parallel spins", "energy_meV_per_magnetic_atom": 0}]}, "ground_state": {"method": "r²SCAN", "program": "dft", "energy_above_hull_meV_per_atom": 0}, "notes_on_the_results": {"notes": ["By their coarse meshes of k-points, the list's energies can be several meV off.", "r²SCAN can make the volume of a compound of divalent Eu 5% too small. It also binds trivalent Eu too weakly, by about 0.6 eV for each Eu atom beyond its usual error, in our test against measurement. Spin–orbit coupling, left out unless a result names it, is strong in At. In our r²SCAN tests it raised four astatides' formation energies by 0.2 eV per At atom, lowered KAtF₄'s by as much, and narrowed the astatides' gaps by up to 0.9 eV.", "Its Eu has a moment of about 6 μB, which marks it as trivalent, or nearly so. The real trivalent ion has no moment in its ground state, since its orbital moment, which is left out here, cancels its spin. r²SCAN also puts its one empty majority-spin 4f level at or just above the Fermi level, which closes any real gap or makes it far too narrow.", "The magnetic order is undecided, since the lowest states are too close to rank with confidence. One of them has a net moment of 6.0 μB per formula unit, and the values are for another. Spins are opposed in all of the Eu–Eu pairs at 3.96 Å and in none at 5.60 Å. The spins form alternating (110) layers, 2.8 Å apart.", "This is the lowest state found from ten collinear starts. The list's distances and energies, per Eu, are from rougher runs with fewer k-points, on the structure relaxed from parallel spins. With the full k-points, and relaxed only where that promised a gain, this state lies 2.4 meV per Eu below parallel spins. Relaxing this order promised next to no gain, so its structure is the one to which the parallel start relaxed. The list leaves out further states, from +0.6 up.", "r²SCAN puts europium's filled 4f states too high, which often closes a gap. In that functional the crystal's electrons nearly fill whole bands, so the real one may well be a semiconductor.", "Spin–orbit coupling takes the ground state's density of states at the Fermi level from 0.20 to 0.25 per eV per atom."]}}